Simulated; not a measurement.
{"formula": "BaBSe3", "space_group": "C2/m", "property": "plasma frequency and Fermi velocity", "method": {"name": "r²SCAN+rVV10", "program": "The DFT code and BoltzTraP2 26.3.1", "known_error": "In our tests on 28 metals, its plasma frequencies missed the measured ones by 13% in the median and were mostly too high, most of all in the magnets Fe and FeSn, at 1.7 and 2.6 times the measured."}, "notes": ["BoltzTraP2 interpolated the bands from 578 irreducible k-points. The sums over the Fermi surface are at 300 K, without spin–orbit coupling. The plasma frequency is Drude's, unscreened. All electrons are taken to have one mean free path λ, which isn't calculated. Correlations that make electrons heavier are left out."], "caution": "Some of these results are doubtful; see the notes after them.", "values": {"plasma_frequency_eV": 3.53, "rms_fermi_velocity_1e5_m_per_s": 11.8, "resistivity_times_mean_free_path_1e-16_ohm_m2": 46.4, "lowest_plasma_frequency_eV": 0.09, "highest_plasma_frequency_eV": 6.1, "resistivity_times_mean_free_path_along_best_axis_1e-16_ohm_m2": 15.5, "resistivity_times_mean_free_path_along_worst_axis_1e-16_ohm_m2": null}, "structure": {"cell": {"a": 12.377, "b": 5.976, "c": 8.582, "beta": 115.36}, "sites": [["Ba", "4i", 0.2002, 0, 0.2211], ["B", "4i", 0.1211, 0, 0.7381], ["Se", "4i", 0.2252, 0, 0.6281], ["Se", "8j", 0.0613, 0.2515, 0.8277]], "relaxed_in": "r²SCAN+rVV10", "starting_structure": "a calculated one from the Alexandria database"}, "ground_state": {"method": "r²SCAN+rVV10", "program": "dft", "energy_above_hull_meV_per_atom": 108, "magnetic_order": "none"}, "notes_on_the_results": {"notes": ["The plasma frequency is 6.10 eV along b, 0.17 at 7° from a and 0.09 at 7° from the normal to the ab plane, with a root mean square of 3.53. On their own k-mesh, these sums have 0.098 states per eV and atom at the Fermi level.", "The resistivity times λ is 15.5 × 10⁻¹⁶ Ω m² along b, 19000 at 8° from a and 77000 at 8° from the normal to the ab plane, with a harmonic mean of 46.4. A product of over 999 isn't given as a value, since it is only rough, and the k-mesh's noise can make it far too low.", "A plasma frequency under 0.2 eV may be mostly the k-mesh's noise.", "Its free electrons move almost only along one direction. Such a metal often opens a gap by a Peierls distortion, which needs a larger cell or less symmetry than the relaxation allows."]}, "run_times": {"this_property": ["r²SCAN+rVV10 single point with band energies, 5 runs (10 atoms, 200 k-points): from 14 s (bands at 85 k-points) to 25 s (bands at 578 k-points) on 16 vCPUs (AMD EPYC), summing to 1.7 min.", "BoltzTraP2, band interpolation and Boltzmann transport, 3 runs (10 atoms, 3 bands): from 3 s (85 irreducible k-points) to 4 s (578 irreducible k-points) on 4 vCPUs (AMD EPYC), summing to 11 s.", "Together these used 28 vCPU-minutes."]}}